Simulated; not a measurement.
{"formula": "LiTaO3", "space_group": "R3c", "property": "a dopant's or impurity's charge states, levels and formation energy", "of": {"defect": "As on Ta's site"}, "series": ["Guests on Ta's site in LiTaO3 (R3c)", "As on Ta's site in different crystals"], "results": {"r²SCAN": {"method": {"name": "r²SCAN supercell at one k-point, searched from several starting structures in PBEsol, corrected for its size, and set against HSE06's band edges, with the energies of the states that are stable or nearly so from a larger supercell of 190 atoms", "program": "VASP 6.6.1 for the supercells and the alignment of the band edges, and our DFT code for the host's permittivities, gap in HSE06 and competing phases, with our own scripts for the search, the relaxations and the size correction", "known_error": "As it's run here, against 16 measured levels of s and p elements on a site (12 in Si or Ge), this method was 0.09 eV off on average, or 7% of the gap (34% at worst), where guessing mid-gap is 31% off. That passed our mark. It gave no value for 2 more. The tests of the method as it's run here weren't blind: the calculation, and our rules for which values count, were refined after results on those cases had been seen, though nothing was fitted to them. Localised holes have come out as much as 0.8 eV too deep, which for Zn in Ga₂O₃ was 108% of the measured depth. Formation energies were checked only for 8 interstitial 3d metals in Si, and were 0.43 eV (16%) from measured ones on average, and mostly too low.", "formation_energies": "They are VASP's, all raised by 0.13 eV, which is our DFT code's difference from it on single points at a charge of 0, each with its own elements. That is because VASP's PAW files here are lighter."}, "values": {"host_band_gap_in_HSE06_eV": 5.44, "stable_charges": [1, 0, -2], "further_charges_may_be_stable": true, "transition_levels": [{"charges": "+1/0", "rests_on": "the carrier's orbital in the distorted cell without it, which avoids self-interaction", "above_valence_band_eV": 1.2, "below_conduction_band_eV": 4.24, "kind": "hole localised at the defect"}, {"charges": "0/-2", "above_valence_band_eV": 3.77, "below_conduction_band_eV": 1.67}], "formation_energy_with_fermi_level_at_valence_band_top_eV": {"+1": 0.08, "0": 1.28, "-1": 5.43, "-2": 8.82}, "formation_energy_with_fermi_level_in_mid_gap_eV": 1.28, "growth_for_these_energies": {"favours_the_defect": "most", "chemical_potentials_from_elements_at_0_K_eV": {"As": -0.26, "Ta": -6.03}, "in_equilibrium_with": ["solid Li₃AsO₄ from the Materials Project", "solid LiTa₃O₈ from the Materials Project"]}, "unpaired_electrons": {"+1": 1, "0": 0, "-2": 0}, "capture_of_a_carrier": {"charge_before": -2, "captures": "hole", "zero_phonon_line_eV": 3.39, "relaxation_energy_eV": 1.07, "mean_phonon_energy_meV": 81, "huang_rhys_factor": 13.2, "classical_barrier_to_nonradiative_capture_eV": 1.26, "emission_peak_if_radiative_eV": 2.32, "emission_width_at_300_K_eV": 0.73}}, "bader_charges": {"method": "Bader's partition of r²SCAN's density in our DFT code, on VASP's structures and spins, in units of e. They are usually much smaller than formal charges.", "by_the_cell's_charge": {"+2": {"guest": 2.96, "atom_that_it_replaces": 3.05, "nearest_neighbours": [{"element": "O", "count": 6, "mean_charge": -1.12, "in_the_perfect_crystal": -1.32}]}, "0": {"guest": 2.88, "atom_that_it_replaces": 3.05, "nearest_neighbours": [{"element": "O", "count": 6, "mean_charge": -1.3, "in_the_perfect_crystal": -1.32}]}, "−2": {"guest": 1.88, "atom_that_it_replaces": 3.05, "nearest_neighbours": [{"element": "O", "count": 3, "mean_charge": -1.33, "in_the_perfect_crystal": -1.32}]}}}, "second_code": {"method": "Our DFT code repeated the stable states in r²SCAN as single points on VASP's structures and spins, with its own PAW files and its own energies of the elements. It then searched each for a lower electronic state, with the spin free and the atoms held. The structures, the band edges, any change in a larger supercell and any hydrogen-like estimate are taken from the first calculation, so those aren't checked. For a localised carrier only the closed shell at its structure was repeated, since its energy is taken from that.", "levels_above_valence_band": {"(+1/0)": {"VASP_eV": 1.2, "dft_eV": 1.21, "difference_as_percent_of_the_gap": 0.1}, "(0/−2)": {"VASP_eV": 3.77, "dft_eV": 3.74, "difference_as_percent_of_the_gap": -0.5}}, "formation_energy_from_the_elements_in_mid_gap": {"VASP_eV": 6.92, "dft_eV": 7.05, "difference_as_percent": 1.9}, "search_by_charge": {"+2": "It found no state more than 0.05 eV lower.", "0": "It found no state more than 0.05 eV lower.", "−2": "It found no state more than 0.05 eV lower."}}, "g0w0": {"method": "Our DFT code ran G₀W₀ from r²SCAN, without spin–orbit coupling, on the host's own cell, with a k-mesh of 3×3×3, and on the defect's closed shells, with the supercell's 80 sites and one k-point. A closed shell's quasiparticle gives the level with the atoms held, and our own code corrects that for the cell's size, taking its charge as a point. VASP's energy of the relaxation that follows is added where an electron leaves, and subtracted where one arrives. A level that takes several electrons at once is the mean of its steps. These levels weren't converged in the cell's size or checked against measurements, and a d or f level can depend strongly on the functional from which G₀W₀ starts.", "host's_gap_eV": 5.8, "levels": {"(0/−2)": {"r²SCAN's_level_as_percent_of_HSE06's_gap": 69, "G₀W₀'s_level_above_its_valence_band_eV": 3.97, "as_percent_of_its_gap": 68, "steps": [{"from_charge": 0, "to_charge": -1, "G₀W₀'s_level_with_the_atoms_held_eV": 5.7, "r²SCAN's_relaxation_energy_eV": 1.14}, {"from_charge": -2, "to_charge": -1, "G₀W₀'s_level_with_the_atoms_held_eV": 2.36, "r²SCAN's_relaxation_energy_eV": 1.07, "change_in_a_larger_supercell_eV": -0.04}]}}}}, "HSE06": {"method": {"name": "HSE06 supercell at one k-point, with the atoms relaxed from where r²SCAN left them after a search in PBEsol, and corrected for its size, with r²SCAN's changes of energy in a larger supercell of 190 atoms", "program": "Our DFT code, after the semilocal runs in VASP 6.6.1, with our own scripts for the search, the relaxations and the size correction", "known_error": "As it's run here, against 18 measured levels of s and p elements on a site (13 in Si or Ge), this method was 0.08 eV off on average, or 9% of the gap (36% at worst), and mostly too high, where guessing mid-gap is 32% off. That passed our mark. The tests of the method as it's run here weren't blind: the calculation, and our rules for which values count, were refined after results on those cases had been seen, though nothing was fitted to them. It usually binds a localised hole less deeply than the study in r²SCAN does."}, "values": {"host_band_gap_eV": 5.43, "stable_charges": [1, 0, -2], "further_charges_may_be_stable": true, "transition_levels": [{"charges": "+1/0", "above_valence_band_eV": 0.88, "below_conduction_band_eV": 4.54}, {"charges": "0/-2", "above_valence_band_eV": 3.78, "below_conduction_band_eV": 1.65}]}}, "DD-RSH-CAM": {"method": {"name": "DD-RSH-CAM supercell at one k-point, with the atoms relaxed from where r²SCAN left them after a search in PBEsol, and corrected for its size, with r²SCAN's changes of energy in a larger supercell of 190 atoms", "program": "Our DFT code, after the semilocal runs in VASP 6.6.1, with our own scripts for the search, the relaxations and the size correction", "known_error": "As it's run here, against 16 measured levels of s and p elements on a site (13 in Si or Ge), this method was 0.10 eV off on average, or 10% of the gap (42% at worst), and mostly too high, where guessing mid-gap is 31% off. That passed our mark. It gave no value for 2 more. The tests of the method as it's run here weren't blind: the calculation, and our rules for which values count, were refined after results on those cases had been seen, though nothing was fitted to them. Localised holes have come out over 1 eV too deep, which for Li in MgO is over 150% of the measured depth."}, "values": {"host_band_gap_eV": 6.54, "stable_charges": [1, 0, -2], "further_charges_may_be_stable": true, "transition_levels": [{"charges": "+1/0", "above_valence_band_eV": 1.94, "below_conduction_band_eV": 4.6}, {"charges": "0/-2", "above_valence_band_eV": 4.58, "below_conduction_band_eV": 1.96}]}}}, "agreement": "The functionals r²SCAN, HSE06 and DD-RSH-CAM agree that this defect can turn positive (a donor level) or negative (an acceptor level), and that it is stable at a charge of +1, 0 and −2. A level counts here however deep it is, and needn't dope the crystal. Further charges may be stable in each. Of the levels that can be compared, (+1/0) differs most: r²SCAN, HSE06 and DD-RSH-CAM put it 22%, 16% and 30% of the way up their gaps, and differ by 14% of the gap. These results aren't independent: the hybrids start from r²SCAN's structures and spins, or from each other's, and try no other charge, and r²SCAN takes HSE06's band edges.", "formation_energy_from_the_elements_in_mid_gap": {"about": "The guest comes from its element at 0 K, and any atom that it replaces returns to its own, so no compound limits their chemical potentials. The Fermi level is in the middle of HSE06's gap, and each method has its own lowest charge there. The elements have r²SCAN's structures and magnetic orders in each method, but for weak moments and moves worth under 0.05 eV, and any change that r²SCAN found in a larger supercell is added in each. Unless it's noted otherwise, the r²SCAN and rev-vdW-DF2 values are VASP's, shifted by our DFT code's difference from it on single points in r²SCAN. The HSE06 value comes from the same code and supercells as its levels, with no dispersion forces. The rev-vdW-DF2 value comes from single points in VASP on r²SCAN's structures and spins, at each charge within 0.5 eV of the lowest in r²SCAN. HSE06's and rev-vdW-DF2's formation energies haven't been checked against measurements. HSE06's value rests on elemental Ta, and a hybrid is poorly suited to a metal with partly filled d bands.", "r²SCAN": {"program": "VASP, shifted towards our DFT code", "charge": 0, "energy_eV": 7.05}, "HSE06": {"program": "our DFT code", "charge": 0, "energy_eV": 6.91, "by_charge_with_fermi_level_at_valence_band_top_eV": {"+1": 6.03, "0": 6.91, "−2": 14.47}}, "rev-vdW-DF2": {"program": "VASP, shifted towards our DFT code", "charge": 0, "energy_eV": 6.64}, "agreement": {"on_the_sign": "they agree", "spread_eV": 0.41, "spread_as_percent_of_the_mean_size": 6}}, "explaining_quantities": {"about": "These are for the first supercell, and the charges that came out stable, except those whose energy is only an estimate. Each functional relaxes from the last one's structure, and stops once it's predicted to gain under 8 meV more (16 in r²SCAN, after its first step), so distances may be a few hundredths of an Å off its own minimum, or still the last one's. One k-point can split bonds that should be equal, by as much as 6% for a soft centre in a narrow gap, and so a splitting of that size doesn't show a real distortion. A guest's move off its site may be false too. Orbitals are Kohn–Sham ones at the supercell's one k-point, which misses the band edges, and count from that functional's own valence-band top with no correction for the cell's charge, so they aren't transition levels. The nearest atoms needn't all be bonded.", "host_band_edges_on_r²SCAN's_structure_with_the_mean_potentials_aligned": {"r²SCAN": {"valence_band_top_eV": 0.0, "conduction_band_bottom_eV": 4.33}, "HSE06": {"valence_band_top_eV": -0.72, "conduction_band_bottom_eV": 4.71}}, "host_static_permittivity_in_r²SCAN_principal_values": [34.2, 39.5, 39.5], "r²SCAN": {"moments_and_shares": "within VASP's atomic spheres", "nearest_atoms_of_the_replaced_atom_Å": {"O": [1.92, 1.92, 1.92, 2.06, 2.07, 2.07]}, "by_charge": {"+2": {"is_settled": false, "nearest_atoms_Å": {"O": [1.81, 1.82, 1.81, 1.85, 1.85, 1.85]}, "guest_off_its_site_Å": 0.26, "largest_move_of_a_host_atom_Å": 0.23, "the_cell's_moment_μB": 2, "moment_on_the_guest_μB": -0.03, "highest_filled_orbital": {"eV": 0.0, "percent_on_the_guest": 0}, "lowest_empty_orbital": {"eV": 0.75, "percent_on_the_guest": 0}}, "+1": {"nearest_atoms_Å": {"O": [1.8, 1.8, 1.84, 1.87, 1.89, 1.91]}, "guest_off_its_site_Å": 0.16, "largest_move_of_a_host_atom_Å": 0.24, "percent_of_the_trapped_carrier_on_the_guest": 0}, "0": {"nearest_atoms_Å": {"O": [1.81, 1.81, 1.81, 1.93, 1.93, 1.93]}, "guest_off_its_site_Å": 0.03, "largest_move_of_a_host_atom_Å": 0.13, "the_cell's_moment_μB": 0, "highest_filled_orbital": {"eV": 0.11, "percent_on_the_guest": 0}, "lowest_empty_orbital": {"eV": 4.16, "percent_on_the_guest": 18}}, "-2": {"nearest_atoms_Å": {"O": [1.87, 1.88, 1.88, 2.41, 2.41, 2.42]}, "guest_off_its_site_Å": 0.2, "largest_move_of_a_host_atom_Å": 0.28, "the_cell's_moment_μB": 0, "highest_filled_orbital": {"eV": 2.08, "percent_on_the_guest": 28}, "lowest_empty_orbital": {"eV": 4.43, "percent_on_the_guest": 0}}}}, "HSE06": {"moments_and_shares": "Hirshfeld's and Voronoi's, in our DFT code", "nearest_atoms_of_the_replaced_atom_Å": {"O": [1.91, 1.91, 1.91, 2.06, 2.06, 2.07]}, "by_charge": {"+2": {"is_settled": false, "nearest_atoms_Å": {"O": [1.8, 1.8, 1.8, 1.84, 1.86, 1.86]}, "guest_off_its_site_Å": 0.31, "largest_move_of_a_host_atom_Å": 0.25, "the_cell's_moment_μB": 2, "moment_on_the_guest_μB": 0.02, "highest_filled_orbital": {"eV": 0.09, "percent_on_the_guest": 1}, "lowest_empty_orbital": {"eV": 2.26, "percent_on_the_guest": 1}}, "+1": {"nearest_atoms_Å": {"O": [1.79, 1.79, 1.81, 1.88, 1.9, 1.93]}, "guest_off_its_site_Å": 0.21, "largest_move_of_a_host_atom_Å": 0.22, "the_cell's_moment_μB": 1, "moment_on_the_guest_μB": 0.01, "highest_filled_orbital": {"eV": 0.07, "percent_on_the_guest": 0}, "lowest_empty_orbital": {"eV": 2.28, "percent_on_the_guest": 1}}, "0": {"nearest_atoms_Å": {"O": [1.8, 1.8, 1.8, 1.92, 1.92, 1.93]}, "guest_off_its_site_Å": 0.03, "largest_move_of_a_host_atom_Å": 0.14, "the_cell's_moment_μB": 0, "highest_filled_orbital": {"eV": 0.06, "percent_on_the_guest": 0}, "lowest_empty_orbital": {"eV": 5.38, "percent_on_the_guest": 14}}, "-2": {"nearest_atoms_Å": {"O": [1.83, 1.83, 1.84, 2.5, 2.5, 2.51]}, "guest_off_its_site_Å": 0.25, "largest_move_of_a_host_atom_Å": 0.35, "the_cell's_moment_μB": 0, "highest_filled_orbital": {"eV": 2.32, "percent_on_the_guest": 31}, "lowest_empty_orbital": {"eV": 5.57, "percent_on_the_guest": 0}}}}, "DD-RSH-CAM": {"moments_and_shares": "Hirshfeld's and Voronoi's, in our DFT code", "nearest_atoms_of_the_replaced_atom_Å": {"O": [1.9, 1.9, 1.91, 2.06, 2.06, 2.06]}, "by_charge": {"+2": {"is_settled": false, "nearest_atoms_Å": {"O": [1.75, 1.77, 1.78, 1.81, 1.91, 1.92]}, "guest_off_its_site_Å": 0.31, "largest_move_of_a_host_atom_Å": 0.26, "the_cell's_moment_μB": 2, "moment_on_the_guest_μB": 0.01, "highest_filled_orbital": {"eV": 0.07, "percent_on_the_guest": 1}, "lowest_empty_orbital": {"eV": 4.15, "percent_on_the_guest": 1}}, "+1": {"nearest_atoms_Å": {"O": [1.77, 1.78, 1.79, 1.87, 1.88, 1.93]}, "guest_off_its_site_Å": 0.21, "largest_move_of_a_host_atom_Å": 0.21, "the_cell's_moment_μB": 1, "moment_on_the_guest_μB": 0.01, "highest_filled_orbital": {"eV": 0.09, "percent_on_the_guest": 0}, "lowest_empty_orbital": {"eV": 4.26, "percent_on_the_guest": 1}}, "0": {"nearest_atoms_Å": {"O": [1.78, 1.79, 1.79, 1.91, 1.91, 1.91]}, "guest_off_its_site_Å": 0.03, "largest_move_of_a_host_atom_Å": 0.14, "the_cell's_moment_μB": 0, "highest_filled_orbital": {"eV": 0.09, "percent_on_the_guest": 0}, "lowest_empty_orbital": {"eV": 6.69, "percent_on_the_guest": 8}}, "-2": {"nearest_atoms_Å": {"O": [1.8, 1.81, 1.81, 2.55, 2.55, 2.56]}, "guest_off_its_site_Å": 0.29, "largest_move_of_a_host_atom_Å": 0.41, "the_cell's_moment_μB": 0, "highest_filled_orbital": {"eV": 2.62, "percent_on_the_guest": 35}, "lowest_empty_orbital": {"eV": 6.71, "percent_on_the_guest": 0}}}}}, "structure": {"host": {"relaxed_in": "r²SCAN", "relaxed_by": "our DFT code", "cell": {"a": 5.137, "c": 13.801}, "sites": [["Li", "6a", 0, 0, 0], ["Ta", "6a", 0, 0, 0.2171], ["O", "18b", 0.0471, 0.3436, 0.286]], "starting_structure": "a measured one from the Crystallography Open Database"}, "defect_in_r²SCAN": {"supercell_vectors_Å": [[5.137, -8.898, 0.0], [-5.137, -8.898, 0.0], [-5.137, -2.966, -9.201]], "the_16_nearest_atoms_from_the_guest_by_charge_Å": {"+2, not settled": [["O", 0.62, -1.36, -1.02], ["O", 0.87, 1.22, -1.02], ["O", -1.49, 0.14, -1.03], ["O", -0.85, -1.16, 1.16], ["O", -0.6, 1.33, 1.15], ["O", 1.44, -0.15, 1.15], ["Li", 0.0, 0.0, -2.9], ["Li", 2.6, -1.53, -0.45], ["Li", -2.62, -1.5, -0.47], ["Li", 0.01, 3.02, -0.46], ["Li", -2.58, 1.46, 1.86], ["Li", 2.56, 1.5, 1.87], ["Li", 0.03, -2.97, 1.88], ["Ta", 2.56, 1.47, -2.05], ["Ta", -2.56, 1.48, -2.04], ["Ta", -0.01, -2.95, -2.05]], "+1": [["O", 1.47, -0.28, 0.99], ["O", -0.62, 1.36, 1.0], ["O", 0.84, 1.15, -1.17], ["O", -0.86, -1.3, 1.04], ["O", -1.53, 0.09, -1.1], ["O", 0.52, -1.42, -1.16], ["Li", -0.06, -0.1, -2.89], ["Li", -0.08, 2.88, -0.55], ["Li", 2.47, -1.54, -0.54], ["Li", -2.69, -1.57, -0.71], ["Li", 2.48, 1.38, 1.7], ["Li", -2.57, 1.37, 1.66], ["Li", -0.03, -3.1, 1.74], ["Ta", 2.5, 1.38, -2.18], ["O", 1.53, 3.07, 1.1], ["Ta", -2.6, 1.38, -2.16]], "0": [["O", 1.54, -0.21, 0.93], ["O", -0.58, 1.44, 0.93], ["O", -0.96, -1.23, 0.92], ["O", 0.91, 1.18, -1.22], ["O", -1.47, 0.2, -1.23], ["O", 0.57, -1.38, -1.22], ["Li", 0.0, 0.01, -2.91], ["Li", -2.51, -1.47, -0.64], ["Li", 2.52, -1.45, -0.64], ["Li", -0.01, 2.92, -0.64], ["Li", -0.01, -2.92, 1.59], ["Li", 2.54, 1.46, 1.6], ["Li", -2.53, 1.48, 1.61], ["O", 1.92, -2.93, 0.99], ["O", 1.58, 3.13, 1.0], ["O", -3.51, -0.19, 1.01]], "-2": [["O", -0.98, -1.35, 0.85], ["O", -0.68, 1.52, 0.86], ["O", 1.67, -0.17, 0.85], ["O", 0.8, -1.55, -1.66], ["O", -1.74, 0.09, -1.67], ["O", 0.94, 1.47, -1.68], ["Li", 0.0, 0.01, -2.9], ["Li", -2.5, -1.48, -0.85], ["Li", 2.54, -1.42, -0.85], ["Li", -0.03, 2.92, -0.86], ["Li", 0.0, -2.95, 1.42], ["Li", -2.56, 1.48, 1.42], ["Li", 2.56, 1.48, 1.41], ["O", 1.92, -2.92, 0.76], ["O", -3.49, -0.19, 0.76], ["O", 1.58, 3.12, 0.76]]}}}, "notes": {"on all the methods": ["Charges from +2 to −2 were calculated, in a supercell of 80 atoms whose images lie 10.3 Å apart. There, at one mean-value k-point, away from Γ, VASP relaxed 57 defect structures with PBEsol, and then, with r²SCAN, the best at each charge that the defect held. A relaxation stops, often at its first step in the second functional, once it is predicted to gain under 4 meV more in the first or 8 meV in the second (16 after its first step), and that gain is counted. One that runs out of steps may have up to 50 meV left. The size correction (after Kumagai and Oba) uses a static permittivity of 34 to 39 by axis. Of the structures in PBEsol, 28 began from random distortions, at charges of +2, +1, 0, −1 and −2. Where PBEsol left other forms near the best there, the lowest few were relaxed in r²SCAN too. Last, two in PBEsol began from the best structure of a nearby charge. That stage found no clearly lower state that is counted.", "An electron that might trap itself beside it wasn't sought.", "Only the nearest neighbours are listed, so longer bonds may be left out.", "Every value leaves out spin–orbit coupling, which in r²SCAN narrows the host's gap by 0.12 eV (3%).", "The host was relaxed with its symmetry kept. On a coarser k-mesh that both codes took, VASP's gap with the supercell's PAW files differs from our DFT code's in HSE06 by −0.098 eV (−1.8%), and in DD-RSH-CAM by −0.198 eV (−3.0%). The conduction-band bottom is set by our DFT code's gap, so depths below it from VASP's cells would change by as much against VASP's own.", "DD-RSH-CAM's share of exact exchange comes from the electronic permittivity in r²SCAN, and wasn't made self-consistent. Fitted to the screening in the random-phase approximation on r²SCAN's bands, its inverse range is 1.42 Å⁻¹.", "The search can still miss a lower structure. In 91 settled defects of a random sample, twelve further random starting structures at each charge that they held lowered the least energy at some Fermi level by over 0.1 eV in 11, in r²SCAN's first supercell. The median of those falls was 0.4 eV (17% of the gap), and the largest 1.9 eV. Counting unstable charges too, 27 of 424 states fell by over 0.1 eV. This record's values include no such further random structures.", "To scale any error here, 0.1 eV is 1.8% of this crystal's gap in HSE06. The tests and other runs of ours that the methods' notes cite mostly used earlier builds of the programs."], "on r²SCAN": ["Aligned by the mean electrostatic potential, HSE06's valence-band top lies 0.72 eV below r²SCAN's, and its conduction-band bottom 0.38 eV above r²SCAN's, whose gap is 4.33 eV with the supercell's settings. Unless it is said below, a deep level stays put while those edges move, so its depth changes by that edge's shift.", "With r²SCAN, VASP also relaxed the states that are stable or nearly so in a larger supercell, of 190 atoms whose images lie 13.7 Å apart, and corrected them likewise. That changed their energies by 0.00 eV at +2, −0.03 eV at +1, −0.03 eV at +1 with the hole trapped, −0.03 eV at 0, −0.03 eV at −1 and −0.07 eV at −2. The results include those changes, while the structures and the relaxation that follows a capture are the first cell's. Any other charge takes the change of the nearest one that was repeated without a trapped carrier. Counting from the valence-band top, the first cell alone gave (+2/+1) unsettled at 0.66 eV; (+1/0) at 1.21 eV; (0/−2) at 3.79 eV.", "At the level (+1/0) the hole is localised on a single O (one with 1 As, 2 Li and 1 Ta neighbours). Its energy is taken from the orbital that it empties, in the distorted cell with that orbital filled, since r²SCAN would spread it out, and moves with the valence-band top from r²SCAN to HSE06. The level (0/−2) takes more than one electron at once (negative U), and there the charge −1 lies 0.38 eV higher.", "At a charge of 0, it has 6 O at 1.81 to 1.93 Å, where Ta had 6 O at 1.91 to 2.07 Å. At a charge of +2, with two unpaired electrons and 81% of the atoms' spin on three O, it has 6 O at 1.81 to 1.85 Å, where Ta had 6 O at 1.91 to 2.07 Å, and lies 0.3 Å off the site. At a charge of −2, it has 3 O at 1.88 Å, where Ta had 6 O at 1.91 to 2.07 Å (of which 3 O are now 2.41 Å away). At a charge of +1 the defect has the localised hole. 76% of its orbital is on one O, with 8% on another O nearby. The first O's bond to As, of 1.81 Å, lengthens by 0.06 Å, its 2 bonds to Li, of 2.06 to 2.21 Å, lengthen by between 0.05 and 0.33 Å, and its bond to Ta, of 2.10 Å, lengthens by 0.26 Å. The O moves 0.21 Å relative to those neighbours.", "At a charge of −2 the defect can capture a hole from the valence-band top, which frees 3.39 eV. The atoms then move, by 1.9 amu^½ Å in mass-weighted distance, and give 1.07 eV to phonons, so the emission peaks at 2.32 eV. Of that relaxation, 0.35 eV is the correction for the cell's size, mostly for the ions' polarisation beyond it. The motion and its forces are only those within the cell. By the forces that set off that motion, the phonons' mean energy is 81 meV, and so the Huang–Rhys factor is 13. That makes the band 0.70 eV wide at half its height in the cold, and 0.73 eV at 300 K. The two states' parabolas cross 1.3 eV up, which is the classical barrier to capture without light. Any error in HSE06's gap passes into these energies. This capture is at the level (−1/−2), 3.39 eV above the valence-band top and 2.04 eV below the conduction-band bottom. That isn't among the levels above, since the state at a charge of −1 misses being stable by 0.38 eV where it comes nearest. In that state, with one unpaired electron and 33% of the atoms' spin on one As, it has 6 O at 1.80 to 2.23 Å, where Ta had 6 O at 1.91 to 2.07 Å. Stiff modes rule the phonons' mean energy, so the Huang–Rhys factor is a lower bound. The hole is taken from its band's edge, though by this method it first traps itself in this crystal, by 0.79 eV, which would lower the zero-phonon line by as much. In our tests of an earlier version of this method in GaN, emission peaks were 0.15 to 0.9 eV too low, or 4 to 26% of its gap.", "At a charge of +2 the last hole lies on the host, is repelled by the defect, and is bound by less than the valence-band top moves from r²SCAN to HSE06, so that charge isn't counted. By this method a hole also traps itself in the perfect crystal, by 0.79 eV, so no more than the rest of its depth binds it to the defect. Whether a charge more positive than +1 is stable isn't known, since that turns on an energy that this method can't give.", "These numbers aren't settled, and are only for information. With the Fermi level at the valence-band top, the formation energy came out at −0.56 eV at a charge of +2. Counted from the valence-band top, the runs put the level (+2/+1) at 0.63 eV.", "O₂ is taken as no richer than at 1000 K and 1 bar, and all else is at 0 K. With the Fermi level less than 1.03 eV below the conduction-band bottom its energy is below zero, so it would form until it had pushed the Fermi level back.", "In such a compound of Ta, HSE06's gap may be too wide as well as too narrow, and the levels' depths err with it. The edges' error also passes into the formation energies of charged states, and of those with a shallow or localised carrier.", "The chemical potentials rest on energies at 0 K in r²SCAN, by our DFT code, of the elements, the host and any competing phases, each relaxed within its symmetry and searched for lower magnetic states in small cells. Those phases were picked from lists of known and predicted crystals by earlier calculations and learned potentials' estimates, so one may have been missed. Unmeasured cells that seem to be only the host with a little of the guest weren't counted.", "The formation energy depends only on the difference between the two chemical potentials, and other pairs may give the same.", "Between the charges +2 and 0 this As's Bader charge changes by only 0.08 e, so the carriers that make that difference probably lie mostly on the host's atoms."], "on HSE06": ["Our DFT code then relaxed the perfect cell and six of the defect's structures in HSE06, on the same lattice. The perfect cell's atoms moved by up to 0.02 Å, which gained 0.08 eV, and the defect's structures were given the same moves beforehand. The valence-band top and the gap of 5.43 eV are HSE06's by our DFT code for the crystal's own cell, whose atoms were relaxed likewise, but on a k-mesh and with its symmetry kept. That narrowed the gap by 0.01 eV.", "A charge of +2 isn't counted, since in r²SCAN the last carrier at +2 lies on the host, and is repelled by the defect.", "At each structure's end our DFT code searched for a lower electronic state, with the net spin free. The atoms were held in that search, so it can miss a state that is lower only once they have moved. For the states that count it found none more than 0.03 eV lower.", "With r²SCAN, VASP also relaxed the states that are stable or nearly so in a larger supercell, of 190 atoms whose images lie 13.7 Å apart, and corrected them likewise. That changed their energies by 0.00 eV at +2, −0.03 eV at +1, −0.03 eV at 0, −0.03 eV at −1 and −0.07 eV at −2. HSE06 wasn't run in that cell, and its energies at those charges are given the same changes. Any other charge takes the change of the nearest one that was repeated without a trapped carrier. Where its own hole is spread and not trapped, that state takes the change of the one without it.", "As the Fermi level rises through the gap, the defect's charge seems to go from +2 to +1, then 0, then −2. (+2/+1) isn't settled, and came out 0.82 eV above the valence-band top and 4.61 eV below the conduction-band bottom. (+1/0) lies 0.88 eV above the valence-band top and 4.54 eV below the conduction-band bottom. (0/−2) lies 3.78 eV above the valence-band top and 1.65 eV below the conduction-band bottom. It takes more than one electron at once (negative U), and there the charge −1 lies 0.46 eV higher.", "Counting from the valence-band top, the study from r²SCAN's energies, in HSE06's gap of 5.44 eV on r²SCAN's structure, has (+2/+1) unsettled at 0.63 eV; (+1/0) at 1.20 eV; (0/−2) at 3.77 eV. That study's energy at a charge of +1 isn't plain r²SCAN's, whose self-interaction tends to spread a carrier. The trapped hole's energy is taken from its orbital, as calculated in the same structure without that carrier. Not all of that study's levels are settled.", "At a charge of 0, it has 6 O at 1.80 to 1.93 Å, where Ta had 6 O at 1.90 to 2.07 Å. At a charge of +1, with one unpaired electron and 80% of the atoms' spin on one O, it has 6 O at 1.79 to 1.93 Å, where Ta had 6 O at 1.90 to 2.07 Å. At a charge of +2, with two unpaired electrons and 91% of the atoms' spin on three O, it has 6 O at 1.80 to 1.86 Å, where Ta had 6 O at 1.90 to 2.07 Å, and lies 0.3 Å off the site. At a charge of −2, it has 3 O at 1.83 Å, where Ta had 6 O at 1.90 to 2.07 Å (of which 3 O are now 2.50 Å away).", "The defect's own relaxation in HSE06 gained 0.04 eV at +2, 0.03 eV at +1, 0.01 eV at 0, 0.04 eV at −1 and 0.06 eV at −2. With self-interaction taken out, the study in r²SCAN traps a hole 1.20 eV from the valence-band top, at a charge of +1. Methods can differ by half an eV or more on such a carrier, even on one structure.", "The following capture's numbers are only for information, and aren't settled, since one of its two states isn't counted as stable. At a charge of −2 the defect can capture a hole from the valence-band top, which frees 3.32 eV. The atoms then move, by 2.3 amu^½ Å in mass-weighted distance, and give 1.19 eV to phonons, so the emission peaks at 2.13 eV. Of that relaxation, 0.37 eV is the correction for the cell's size, mostly for the ions' polarisation beyond it. The motion and its forces are only those within the cell. By the forces that set off that motion, the phonons' mean energy is 79 meV, and so the Huang–Rhys factor is 15. That makes the band 0.72 eV wide at half its height in the cold, and 0.76 eV at 300 K. The two states' parabolas cross 0.95 eV up, which is the classical barrier to capture without light. Any error in HSE06's gap passes into these energies. This capture is at the level (−1/−2), 3.32 eV above the valence-band top and 2.11 eV below the conduction-band bottom. That isn't among the levels above, since the state at a charge of −1 misses being stable by 0.46 eV where it comes nearest. In that state, with one unpaired electron and 33% of the atoms' spin on one As, it has 6 O at 1.80 to 2.27 Å, where Ta had 6 O at 1.90 to 2.07 Å.", "In such a compound of Ta, HSE06's gap may be too wide as well as too narrow, and the levels' depths err with it.", "The search can miss holes that are trapped on separate anions, and the hybrid was given a further start for them only where its notes say so, on one choice of atoms. So a state with several holes may lie lower than any here, by some tenths of an eV or more, which would move or add levels on the valence band's side."], "on DD-RSH-CAM": ["Our DFT code then relaxed the perfect cell and six of the defect's structures in DD-RSH-CAM, on the same lattice. The perfect cell's atoms moved by up to 0.04 Å, which gained 0.30 eV, and the defect's structures were given the same moves beforehand. The valence-band top and the gap of 6.54 eV are DD-RSH-CAM's by our DFT code for the crystal's own cell, whose atoms were relaxed likewise, but on a k-mesh and with its symmetry kept. That narrowed the gap by 0.01 eV. DD-RSH-CAM's share of exact exchange falls from 100% at short range to 22% at long range, which is the inverse of the crystal's electronic permittivity, and is half way between at 0.3 Å. Where a band edge is made of d levels whose shell isn't full, DD-RSH-CAM's gap can be far too wide: by 1 to 3 eV in the monoxides from MnO to NiO (Liu et al., 2020, J. Phys.: Condens. Matter 32, 015502). In our tests it is 0.7 eV too wide in TiO₂, whose shell is empty, and in LiCoO₂, whose cobalt has no moment, it is 6.5 eV where HSE06 gives 4.2.", "A charge of +2 isn't counted, since in r²SCAN the last carrier at +2 lies on the host, and is repelled by the defect.", "At each structure's end our DFT code searched for a lower electronic state, with the net spin free. The atoms were held in that search, so it can miss a state that is lower only once they have moved. For the states that count it found none more than 0.03 eV lower.", "With r²SCAN, VASP also relaxed the states that are stable or nearly so in a larger supercell, of 190 atoms whose images lie 13.7 Å apart, and corrected them likewise. That changed their energies by 0.00 eV at +2, −0.03 eV at +1, −0.03 eV at 0, −0.03 eV at −1 and −0.07 eV at −2. DD-RSH-CAM wasn't run in that cell, and its energies at those charges are given the same changes. Any other charge takes the change of the nearest one that was repeated without a trapped carrier. Where its own hole is spread and not trapped, that state takes the change of the one without it.", "As the Fermi level rises through the gap, the defect's charge seems to go from +2 to +1, then 0, then −2. (+2/+1) isn't settled, and came out 1.88 eV above the valence-band top and 4.66 eV below the conduction-band bottom. (+1/0) lies 1.94 eV above the valence-band top and 4.60 eV below the conduction-band bottom. (0/−2) lies 4.58 eV above the valence-band top and 1.96 eV below the conduction-band bottom. It takes more than one electron at once (negative U), and there the charge −1 lies 0.50 eV higher.", "Counting from the valence-band top, the study from r²SCAN's energies, in HSE06's gap of 5.4 eV, has (+2/+1) unsettled at 0.63 eV; (+1/0) at 1.20 eV; (0/−2) at 3.77 eV. That puts (+1/0) 4.24 eV and (0/−2) 1.66 eV below HSE06's conduction-band bottom. That study's energy at a charge of +1 isn't plain r²SCAN's, whose self-interaction tends to spread a carrier. The trapped hole's energy is taken from its orbital, as calculated in the same structure without that carrier. Not all of that study's levels are settled.", "At a charge of 0, it has 6 O at 1.78 to 1.91 Å, where Ta had 6 O at 1.90 to 2.07 Å. At a charge of +1, with one unpaired electron and 87% of the atoms' spin on one O, it has 6 O at 1.77 to 1.93 Å, where Ta had 6 O at 1.90 to 2.07 Å. At a charge of +2, with two unpaired electrons and 85% of the atoms' spin on two O, it has 6 O at 1.75 to 1.92 Å, where Ta had 6 O at 1.90 to 2.07 Å, and lies 0.3 Å off the site. At a charge of −2, it has 3 O at 1.80 Å, where Ta had 6 O at 1.90 to 2.07 Å (of which 3 O are now 2.55 Å away), and lies 0.3 Å off the site.", "The defect's own relaxation in DD-RSH-CAM gained 0.28 eV at +2, 0.08 eV at +1, 0.03 eV at 0, 0.12 eV at −1 and 0.18 eV at −2. With self-interaction taken out, the study in r²SCAN traps a hole 1.20 eV from the valence-band top, at a charge of +1. Methods can differ by half an eV or more on such a carrier, even on one structure.", "The following capture's numbers are only for information, and aren't settled, since one of its two states isn't counted as stable. At a charge of −2 the defect can capture a hole from the valence-band top, which frees 4.09 eV. The atoms then move, by 2.2 amu^½ Å in mass-weighted distance, and give 1.30 eV to phonons, so the emission peaks at 2.79 eV. Of that relaxation, 0.38 eV is the correction for the cell's size, mostly for the ions' polarisation beyond it. The motion and its forces are only those within the cell. By the forces that set off that motion, the phonons' mean energy is 83 meV, and so the Huang–Rhys factor is 16. That makes the band 0.77 eV wide at half its height in the cold, and 0.80 eV at 300 K. The two states' parabolas cross 1.5 eV up, which is the classical barrier to capture without light. Any error in DD-RSH-CAM's gap passes into these energies. This capture is at the level (−1/−2), 4.09 eV above the valence-band top and 2.45 eV below the conduction-band bottom. That isn't among the levels above, since the state at a charge of −1 misses being stable by 0.50 eV where it comes nearest. In that state, with one unpaired electron and 38% of the atoms' spin on one As, it has 3 O at 1.74 Å, where Ta had 6 O at 1.90 to 2.07 Å (of which 3 O are now 2.36 Å away), and lies 0.3 Å off the site.", "The search can miss holes that are trapped on separate anions, and the hybrid was given a further start for them only where its notes say so, on one choice of atoms. So a state with several holes may lie lower than any here, by some tenths of an eV or more, which would move or add levels on the valence band's side."]}, "run_times": ["HSE06 single point, with a search for lower states, in our DFT code, 2 runs (80 atoms): 482 to 537 s each on 8 vCPUs (AMD EPYC).", "HSE06 relaxation, with a search for lower states, in our DFT code, 7 runs (80 atoms): 239 to 7,335 s each on 8 vCPUs (AMD EPYC, Intel Xeon).", "HSE06 band edges of the host in our DFT code (10 atoms): 16 s on 16 vCPUs (AMD EPYC).", "HSE06 relaxation of the host's own cell in our DFT code (10 atoms): 72 s on 8 vCPUs (Intel Xeon).", "HSE06 band edges of the host in our DFT code (10 atoms): 183 s on 8 vCPUs (Intel Xeon).", "DD-RSH-CAM single point, with a search for lower states, in our DFT code, 2 runs (80 atoms): 613 to 772 s each on 8 vCPUs (AMD EPYC).", "DD-RSH-CAM relaxation, with a search for lower states, in our DFT code, 7 runs (80 atoms): 610 to 9,453 s each on 8 vCPUs (AMD EPYC, Intel Xeon).", "DD-RSH-CAM band edges of the host in our DFT code (10 atoms): 32 s on 16 vCPUs (AMD EPYC).", "DD-RSH-CAM relaxation of the host's own cell in our DFT code (10 atoms): 115 s on 8 vCPUs (AMD EPYC).", "DD-RSH-CAM band edges of the host in our DFT code (10 atoms): 120 s on 8 vCPUs (AMD EPYC).", "HSE06 single point of a reference in our DFT code, 2 runs (1 to 2 atoms): 27 to 57 s each on 8 vCPUs (AMD EPYC).", "r²SCAN single point, with a search for lower states, in our DFT code, 5 runs (80 atoms): 54 to 428 s each on 8 vCPUs (AMD EPYC, Intel Xeon).", "r²SCAN single point of a reference in our DFT code, 2 runs (1 to 2 atoms): 4 to 6 s each on 8 vCPUs (AMD EPYC).", "G₀W₀ of the host in our DFT code (10 atoms): 7 s on 16 vCPUs (AMD EPYC).", "G₀W₀ of a doped supercell in our DFT code, 2 runs (80 atoms): 155 s each on 16 vCPUs (Intel Xeon)."]}